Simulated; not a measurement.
{"formula": "C14H15NOS", "space_group": "Pc", "property": "orbital make-up of the electronic states", "method": {"name": "r²SCAN+rVV10, with Löwdin's projections of the states", "program": "our DFT code", "known_error": "In our tests on 61 crystals, our DFT code and VASP agreed within 0.05 eV on a centre and 1 point on a share nine times in ten, but another choice of orbitals often changes a share by 10 to 60% of itself, and typically moves a centre by 0.1 eV, or by 0.3 for an early metal's d and 0.7 for a metal's p."}, "notes": ["Our DFT code projects the states on free atoms' orbitals, made orthogonal by Löwdin's method, and our own script averages over energy, so counts and shares are approximate.", "A shell's centre is the mean energy of the middle 80% of its filled states, over all its element's atoms, and its marks are the means around their 10% and 90% points. Its count includes its share of the bonds, so a formally empty shell has one too.", "Energies are from the valence-band top, and states are counted down to −12 eV. A shell may have gaps between its marks, so its centre is a mean and needn't be a level. Weight in a distant band can pull a mark far out, and the centre too.", "The shares of the highest filled and the lowest empty state are means over any states that are degenerate with them. Those within 0.3 eV can differ, since a flatter band nearby can outweigh that state.", "The rest of the states lies in shells that aren't named, such as most elements' outer s, or in no orbital, as between the atoms.", "The remaining notes are on the crystal's structure and ground state.", "In a crystal of molecules, the gap in r²SCAN+rVV10 was typically 35 to 45% narrower than by G₀W₀ in our tests."], "caution": "Some of these results are doubtful; see the notes after them.", "structure": {"cell": {"a": 12.583, "b": 5.703, "c": 8.365, "beta": 90.42}, "sites": [["C", "2a", 0, 0.028, 0], ["C", "2a", 0.0378, 0.3488, 0.6521], ["C", "2a", 0.0693, 0.125, 0.6039], ["C", "2a", 0.103, 0.486, 0.7486], ["C", "2a", 0.1692, 0.0461, 0.6534], ["C", "2a", 0.2022, 0.4035, 0.7993], ["C", "2a", 0.2352, 0.182, 0.7496], ["C", "2a", 0.4813, 0.2572, 0.1112], ["C", "2a", 0.52, 0.0857, 0.0073], ["C", "2a", 0.5481, 0.4357, 0.1658], ["C", "2a", 0.6244, 0.095, 0.9563], ["C", "2a", 0.6528, 0.4434, 0.1144], ["C", "2a", 0.6918, 0.2744, 0.0092], ["C", "2a", 0.8915, 0.0855, 0.0704], ["H", "2a", 0.0426, 0.1904, 0.9746], ["H", "2a", 0.0766, 0.3423, 0.2872], ["H", "2a", 0.1968, 0.1241, 0.1142], ["H", "2a", 0.2333, 0.3228, 0.4475], ["H", "2a", 0.313, 0.1167, 0.7847], ["H", "2a", 0.3117, 0.4476, 0.9751], ["H", "2a", 0.356, 0.3373, 0.2462], ["H", "2a", 0.4671, 0.0531, 0.4674], ["H", "2a", 0.5183, 0.4311, 0.7468], ["H", "2a", 0.6539, 0.0366, 0.374], ["H", "2a", 0.7047, 0.4166, 0.6554], ["H", "2a", 0.8423, 0.0712, 0.5816], ["H", "2a", 0.8983, 0.1665, 0.1885], ["H", "2a", 0.9609, 0.4165, 0.6144], ["H", "2a", 0.9864, 0.0562, 0.3842], ["O", "2a", 0.3771, 0.2445, 0.1498], ["N", "2a", 0.2716, 0.4561, 0.3916], ["S", "2a", 0.8235, 0.2914, 0.9365]], "relaxed_in": "r²SCAN+rVV10", "starting_structure": "a measured one from the Crystallography Open Database"}, "values": {"filled_shells": {"C 2p": {"electrons_per_atom": 2.8, "centre_eV": -4.88, "lower_mark_eV": -9.4, "upper_mark_eV": -1.1}, "H 1s": {"electrons_per_atom": 0.6, "centre_eV": -5.99, "lower_mark_eV": -10.1, "upper_mark_eV": -3.0}, "O 2p": {"electrons_per_atom": 4.6, "centre_eV": -5.04, "lower_mark_eV": -9.5, "upper_mark_eV": -1.6}, "N 2p": {"electrons_per_atom": 4.0, "centre_eV": -5.68, "lower_mark_eV": -8.9, "upper_mark_eV": -1.2}, "S 3p": {"electrons_per_atom": 4.0, "centre_eV": -2.1, "lower_mark_eV": -6.2, "upper_mark_eV": -0.1}}, "shares_within_0.3_eV_of_the_valence_band_top_percent": {"S 3p": 45, "C 2p": 38, "N 2p": 7, "H 1s": 4, "O 2p": 3, "the rest": 2}, "shares_within_0.3_eV_of_the_conduction_band_bottom_percent": {"C 2p": 86, "H 1s": 2, "S 3p": 1, "O 2p": 1, "the rest": 10}, "shares_of_the_highest_filled_state_percent": {"S 3p": 54, "C 2p": 30, "H 1s": 6, "N 2p": 5, "O 2p": 2, "the rest": 2}, "shares_of_the_lowest_empty_state_percent": {"C 2p": 87, "H 1s": 2, "the rest": 11}}, "ground_state": {"method": "r²SCAN+rVV10", "program": "our DFT code", "energy_above_hull_meV_per_atom": 151, "magnetic_order": "none"}, "notes_on_the_results": {"notes": ["What a shell has below the lowest energy that is counted, as in the 2s bands of N, O and F, is left out, so its count can be short. That limit may run through a band here, so the marks and centres of H 1s may depend on it.", "The remaining notes are on the crystal's structure and ground state.", "Its volume ends 5% smaller than in the measured structure from which it began. The calculation leaves out thermal and zero-point expansion."]}, "run_times": {"this_property": ["Our DFT code, r²SCAN+rVV10 single point with density of states (64 atoms, 45 k-points, 350-point k-mesh for the density of states): 2.8 min on 16 vCPUs (AMD EPYC)."]}}